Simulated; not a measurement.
{"film": "amorphous InGaZnO₄", "defect": "an oxygen vacancy", "method": "Plane-wave PAW DFT in VASP 6.6.1, with the potentials In_d, Ga_d_GW, Zn, O and H, at 450 eV, in a periodic amorphous cell of about 72 metal atoms, made self-consistent at the one k-point (¼, ¼, ¼). Each run begins with a rough one in PBEsol, which in a charged cell gives a BRMIX warning, as it starts from neutral atoms. Every run is a single point at a structure that r²SCAN relaxed in our DFT code, in a cell that a learned potential had quenched. A defect's structure is a minimum from a search about one site. It needn't be the lowest there, nor its charge the stable one. The cell has one defect for about 100 O, and a uniform background cancels any charge. Its O are matched to the perfect film's by the least movement, which also names any vacant site, and a distance from the defect is from the nearest of that site and its H. r²SCAN and LAK are meta-GGAs, and HSE06 is a screened hybrid. A shift is a core electron's binding energy, as XPS sees it, less its element's mean in the perfect cell. An initial-state shift has no hole, and is that of the depth of r²SCAN's 1s level, for the metals too. A shift with the hole comes from the cost in total energy of taking an electron from one atom's O 1s, In 3d, Ga 2p or Zn 2p shell and out of the cell, while the valence electrons relax, without spin, and the atoms and the other core electrons are held. That cost less the 1s level's depth is set against its mean over eight O, or two atoms of that metal, drawn at random from the perfect cell, and the difference is added to the initial-state shift. A defect's cell is aligned with the perfect one on the levels of the half of the atoms that lie furthest from the defect. The atoms described are any hydroxyl's O, the nearest metal to any H on metal and, where electrons are trapped, the nearby metal or pair of metals whose spheres gain most s electrons in r²SCAN. Beside an H, those must also match the metals that hold the electrons in our DFT code. If that leaves no O or no metal, the most changed one is added, which is that within 4 Å whose 1s level the defect moves most, up or down. In, Ga and Zn count as bonded to O within 2.65, 2.35 and 2.5 Å, and to H within 2.45, 2.2 and 2.25, and H to O within 1.3.", "film's_making": "The film is modelled by 8 cubic, periodic and stoichiometric cells of 168 atoms, with no surface and no hydrogen of their own. A learned potential cooled each from a melt, at 10 K/ps from 1,900 to 700 K, at no pressure. r²SCAN relaxed the cells to zero pressure, though a cube keeps a shear stress of about 1 GPa, and aged them: it put a vacancy (neutral, and +2) or a proton at each O, or a hydride beside each metal atom, relaxed, undid that and relaxed again, and kept any form that was over 0.04 eV lower with no O–O or metal–metal bond. A wider search can still find lower ones. A sputtered or ALD film isn't made so, and its structure may differ.", "known_errors": "An initial-state shift can have the wrong sign beside a defect: in our first 450 or so defects, r²SCAN's hole added 0.4 to 1.0 eV at a hydroxyl, and took 0.3 to 1.0 eV from a metal with trapped electrons, 0.2 ± 0.1 from a hydride's metal and 0.1 ± 0.2 from an O beside a vacancy. Beside a charged defect that was alone, with no free carriers, the shifts would be roughly 0.2 eV higher for each positive charge and lower for each negative one, which can be 100% of them, and that isn't added. The few drawn atoms leave the zero of the shifts with a hole unsure by about 0.04 eV, or 8% of a shift of 0.5 eV. In five defects' cells, a cutoff of 600 eV or four k-points moved r²SCAN's shifts by at most 0.01 eV, or 2% of their mean size. Between gases, such shifts were within about 5% of those of PySCF with all electrons, though each metal had only two or three gases. No larger cell was tried, and no second code has repeated a film.", "lab_check": "Against hydroxyls' measured O 1s shifts in eight crystalline hydroxides and oxyhydroxides, r²SCAN's were 14% (0.16 eV) off on average, mostly too small, which passes our bar of 25%. LAK's and HSE06's were 12% off. In amorphous InGaZnO₄, ZnGa₂O₄ and ZnAl₂O₄, seven separations of O 1s from a metal's line, less the same in that metal's own oxide, were 92% (0.23 eV) off in r²SCAN, which misses that bar, though the sources themselves scatter by 0.1 to 0.3 eV. The shifts of metal–metal bonds in GaSe and InSe had the right sign and were 33% too small, but are too few for a test. No shift at a vacancy or a hydride was checked.", "series": "XPS shifts: oxygen vacancies in amorphous InGaZnO₄", "cell": {"name": "cell 1, site 77", "atoms_with_no_defect": "In24 Ga24 Zn24 O96", "side_Å": 12.93, "film's_density_g/cm³": 5.84}, "charge": "0", "metals_about_the_vacant_site_in_the_perfect_film": "In2Zn2", "atoms_within_4_Å_of_the_defect_or_described_below,_by_their_numbers_in_this_cell,_xyz_in_Å": "the vacant site: 0.00 0.00 0.00; In 7: -0.39 -0.52 -1.23; Zn 68: 0.82 -1.16 1.18; O 144: -1.43 1.56 -0.83; In 8: -1.76 1.08 1.29; O 157: -0.60 -0.31 2.47; O 82: 2.22 0.69 1.30; Zn 69: 1.37 2.31 0.72; O 129: -0.56 -2.72 1.00; O 95: -0.45 2.74 1.33; O 101: -1.44 -0.19 -3.02; O 135: -3.26 -0.30 0.68; O 108: 1.25 3.03 -1.06; O 159: 2.40 -2.09 -1.50; O 90: 3.14 0.97 -1.54; O 142: 2.32 -2.44 1.41; In 15: -0.78 3.59 -0.94; Zn 49: -2.44 1.51 -2.50; O 127: -2.58 -2.52 -1.50; In 0: -1.42 -2.37 2.87", "about_this_form": ["In r²SCAN this form's highest filled level lies 0.3 to 0.7 eV under the conduction edge. "], "atoms": [{"line": "O 1s of atom 127", "is": "the most changed O within 4 Å", "neighbours_(and_how_many_O_each_metal_has)": "Zn at 1.92 Å (4 O), In at 2.08 Å (5 O), In at 2.08 Å (5 O)", "from_the_defect_Å": 3.91, "in_the_perfect_film": "Zn at 1.98 Å (4 O), In at 2.09 Å (5 O), In at 2.16 Å (5 O), In at 2.16 Å (5 O)", "moved_from_there_Å": 0.05, "initial-state_shift_in_r²SCAN_eV": -0.48, "of_which_the_change_from_the_perfect_film_eV": -0.59, "shift_with_the_hole_eV": {"r²SCAN": -0.65, "LAK": -0.68, "HSE06": -0.68}}, {"line": "In 3d of atom 7", "is": "a metal with a share of the trapped electrons", "neighbours": "O at 2.09 and 2.35 Å; nearest metal Zn at 2.77 Å", "from_the_defect_Å": 1.39, "in_the_perfect_film": "O at 2.04, 2.11, 2.16, 2.22 and 2.29 Å; nearest metal In at 3.13 Å", "moved_from_there_Å": 1.01, "s_electrons_gained_in_r²SCAN": 0.34, "initial-state_shift_in_r²SCAN_eV": 0.3, "of_which_the_change_from_the_perfect_film_eV": 0.24, "shift_with_the_hole_eV": {"r²SCAN": -0.19, "LAK": -0.2, "HSE06": -0.25}}], "other_atoms_within_4_Å": {"columns": "the atom (and its neighbours), its distance from the defect in Å, its initial-state shift in r²SCAN, and the change in that from the perfect film, in eV", "rows": ["Zn 68 (4 O, was 5 O) 1.84 0.36 0.43", "O 144 (In3Zn, was In2Zn2) 2.27 -0.34 0.05", "In 8 (5 O, was 6 O) 2.44 -0.13 0.45", "O 157 (In3Zn) 2.56 -0.15 0.12", "O 82 (GaZn3) 2.66 0.27 0.44", "Zn 69 (4 O) 2.78 0.45 0.73", "O 129 (InGaZn, was In2GaZn) 2.95 -0.55 -0.56", "O 95 (In3Zn) 3.08 -0.12 0.36", "O 101 (In2Zn) 3.34 -0.29 0.21", "O 135 (InGaZn) 3.35 -0.69 0.04", "O 108 (InGaZn) 3.45 -0.27 0.06", "O 159 (InGa2) 3.51 0.13 -0.05", "O 90 (InGaZn) 3.63 -0.36 -0.12", "O 142 (InGaZn) 3.65 -0.26 -0.03", "In 15 (6 O) 3.79 -0.43 -0.17", "Zn 49 (4 O) 3.81 -0.06 0.30", "In 0 (6 O) 3.99 -0.24 -0.27"]}, "initial-state_shifts_in_r²SCAN_of_the_cell's_95_O": {"mean_change_from_the_perfect_film_of_the_12_within_4_Å_eV": -0.01, "greatest_eV": {"here": 0.76, "at_the_same_sites_in_the_perfect_film": 0.9}, "number_over_+0.8_eV": {"here": 0, "at_the_same_sites_in_the_perfect_film": 1}}, "mean_seconds_for_one_hole_on_16_vCPUs,_with_the_last_two_starting_from_r²SCAN's_orbitals": {"the start in PBEsol": 258, "r²SCAN": 392, "LAK": 472, "HSE06": 3280}, "run_times": ["r²SCAN ground state, with core levels and field gradients, in VASP, 2 runs (167 to 168 atoms): 528 to 577 s each on 16 vCPUs (AMD EPYC).", "single points with a core hole in r²SCAN, then LAK, then HSE06, in VASP, 2 runs (167 atoms): 4,134 to 4,672 s each on 16 vCPUs (AMD EPYC, Intel Xeon).", "LAK ground state, with core levels and field gradients, in VASP (167 atoms): 626 s on 16 vCPUs (Intel Xeon).", "HSE06 ground state, with core levels and field gradients, in VASP (167 atoms): 2,764 s on 16 vCPUs (Intel Xeon)."]}